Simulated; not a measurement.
{"formula": "LiNdP4N8", "space_group": "Pnma", "property": "relaxed structure and formation energy", "method": {"name": "r²SCAN", "program": "our DFT code", "known_error": "On compounds of trivalent lanthanides with 4f in the core in our tests, it missed measured volumes by 1.5% and five formation enthalpies by 0.1 eV per atom on average. Its competing phases and elements may have used any of our builds. Put on one zero, their energies agreed within 0.13 meV per atom in nine of ten, but about one magnetic run in fifty ended in another state."}, "notes": ["A learned potential took the relaxation's first steps, and DFT finished it. No distortion of lower symmetry was looked for, except any that an order of spins or orbitals brings, so the crystal may be unstable against one.", "The hull is built from a list of measured and predicted phases of these elements, in the same method. Most of those were relaxed by a learned potential and then loosely by DFT, which in a few left the potential's cell as it was.", "A label such as P1 counts that element's sites, in the structure's order.", "The formation energy is relative to bcc Li, double hcp Nd, black P (measured enthalpies usually start from red P or else from white P, which lies higher) and N₂ molecules.", "Our list of phases has no other structure of this formula, so none was compared.", "Nd is calculated as trivalent, with its 4f electrons held in the core, so their moment and levels are left out. Its PAW file is pslibrary's, regenerated with an added f projector that was set by agreement with VASP.", "Holding 4f in the core leaves false steps in formation energy from one lanthanide to the next. The energy above the hull mostly cancels these steps. A frozen 4f shell overstates the lanthanides' contraction. In our r²SCAN tests against measured cells, insulators' volumes were typically 2% too large with Pr or Nd and 1 to 2% too small with Dy to Tm, against 0.5% too large with Y, La or Lu.", "The gap in r²SCAN is usually too narrow, but the 4f levels that are left out, above all Pr's and Tb's, can really lie inside a wide gap, and make the real one narrower still."], "structure": {"cell": {"a": 8.745, "b": 7.881, "c": 9.135}, "sites": [["Li", "4c", 0.0531, 0.25, 0.0658], ["Nd", "4c", 0.4138, 0.25, 0.0855], ["P", "8d", 0.0704, 0.5628, 0.1908], ["P", "8d", 0.2289, 0.5591, 0.918], ["N", "4c", 0.199, 0.25, 0.42], ["N", "4c", 0.4766, 0.25, 0.6388], ["N", "8d", 0.0763, 0.5661, 0.8171], ["N", "8d", 0.1296, 0.5571, 0.3593], ["N", "8d", 0.1971, 0.0252, 0.0788]], "relaxed_in": "r²SCAN", "before_relaxation": {"source": "a calculated one from the Materials Project", "space_group": "Pnma", "cell": {"a": 8.786, "b": 7.932, "c": 9.165}, "sites": [["Li", "4c", 0.0546, 0.25, 0.0667], ["Nd", "4c", 0.4124, 0.25, 0.0854], ["P", "8d", 0.0694, 0.5632, 0.1914], ["P", "8d", 0.2292, 0.5594, 0.9178], ["N", "4c", 0.1976, 0.25, 0.4182], ["N", "4c", 0.479, 0.25, 0.6396], ["N", "8d", 0.0771, 0.5662, 0.8155], ["N", "8d", 0.1294, 0.5581, 0.3603], ["N", "8d", 0.1965, 0.0242, 0.0789]]}}, "values": {"formation_energy_eV_per_atom": -1.006, "energy_above_hull_meV_per_atom": 0, "band_gap_eV": 3.91, "gap_is_direct": false, "least_direct_gap_eV": 4.03, "density_g_per_cm3": 4.08, "volume_Å3_per_atom": 11.24, "magnetic_order_without_4f_moments": "none", "dimensions_of_bonding": 3, "is_polar": false, "nearest_neighbours_Å": {"P–N": 1.6, "Li–N": 1.99, "Nd–N": 2.49}, "neighbours": {"Li": "5 N (1 at 1.99, 2 at 2.13 and 2 at 2.18 Å) [distorted LiN₅ square pyramid]", "Nd": "9 N (7 at 2.49 to 2.60 and 2 at 3.11 Å) [1 more N at 3.59 Å]", "P1 and P2": "4 N at 1.60 to 1.66 Å", "N1": "2 P at 1.63 Å (135° apart) and 1 Nd at 2.49 Å", "N2": "2 P at 1.60 Å (134° apart) and 1 Li at 1.99 Å", "N3 and N5": "2 P at 1.62 to 1.66 Å (120 to 130° apart), 1 Li at 2.13 to 2.18 Å and 1 Nd at 2.57 to 2.60 Å", "N4": "2 P at 1.62 and 1.63 Å (125° apart) and 2 Nd at 2.59 and 3.11 Å"}, "shortest_distances_of_other_pairs_Å": {"Li–Nd": 3.16, "Nd–P": 3.3}, "lowest_mixture_of_other_formulas": [{"formula": "LiP4N7", "space_group": "C2/c", "share_of_atoms": 0.429, "formation_energy_eV_per_atom": -0.615, "structure_is_by_analogy": true}, {"formula": "Nd2P3N7", "space_group": "P-42_1m", "share_of_atoms": 0.429, "formation_energy_eV_per_atom": -1.237, "structure_is_by_analogy": true}, {"formula": "LiPN2", "space_group": "I-42d", "share_of_atoms": 0.143, "formation_energy_eV_per_atom": -0.965, "structure_is_from": "the Materials Project"}], "energy_above_that_mixture_meV_per_atom": -75}, "notes_on_the_results": {"notes": ["Through its 5 N, Li shares edges with 2 Nd and 2 P, and corners with 6 P. Through its 9 N, Nd shares edges with 2 Li, 2 Nd and 6 P, and corners with 6 P. Through its 4 N, P1 shares edges with 1 Li and 1 Nd, and corners with 1 Li, 2 Nd and 4 P (P–N–P 120 to 134°). Through its 4 N, P2 shares edges with 2 Nd, and corners with 2 Li, 1 Nd and 4 P (P–N–P 120 to 135°).", "The relaxed crystal is itself among the listed phases, one from the Materials Project, and the Materials Project or the COD lists a sample in its space group.", "No moments survive from a start with parallel spins.", "The band gap is indirect, from the zone-boundary point k = (0, 0.5, 0.5) to the zone-boundary point k = (0.5, 0, 0). The least direct gap lies at Γ. Here k is in the reciprocal axes of the conventional cell."]}, "run_times": {"relaxation_and_ground_state": ["The learned potential PET-OMat, first guess at the structure, which DFT may not use (56 atoms): 14 s on 4 vCPUs (AMD EPYC).", "Our DFT code, r²SCAN single point, 2 runs (56 atoms): 14 s (3×3×3 k-mesh, spin-polarised) and 21 s (72 k-points) on 16 vCPUs (AMD EPYC).", "Our DFT code, r²SCAN relaxation (56 atoms, 3×3×3 k-mesh, 6 steps): 17 s on 16 vCPUs (AMD EPYC).", "Our DFT code, r²SCAN single point with band energies (56 atoms, 3×3×3 k-mesh, bands at 44 k-points): 31 s on 16 vCPUs (AMD EPYC).", "Our DFT code, r²SCAN single point with band energies (56 atoms, 3×3×3 k-mesh, bands at 19 k-points): 18 s on 16 vCPUs (AMD EPYC).", "Together these used 28 vCPU-minutes."]}}